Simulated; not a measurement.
{"formula": "Cs3WH7", "space_group": "Fmm2", "property": "orbital make-up of the electronic states", "method": {"name": "r²SCAN, with Löwdin's projections of the states", "program": "our DFT code", "known_error": "In our tests on 61 crystals, our DFT code and VASP agreed within 0.05 eV on a centre and 1 point on a share nine times in ten, but another choice of orbitals often changes a share by 10 to 60% of itself, and typically moves a centre by 0.1 eV, or by 0.3 for an early metal's d and 0.7 for a metal's p."}, "notes": ["Our DFT code projects the states on free atoms' orbitals, made orthogonal by Löwdin's method, and our own script averages over energy, so counts and shares are approximate.", "A shell's centre is the mean energy of the middle 80% of its filled states, over all its element's atoms, and its marks are the means around their 10% and 90% points. Its count includes its share of the bonds, so a formally empty shell has one too.", "Energies are from the valence-band top, and states are counted down to −12 eV, or −17 for Cs 5p and W 5d. A shell may have gaps between its marks, so its centre is a mean and needn't be a level. Weight in a distant band can pull a mark far out, and the centre too.", "The shares of the highest filled and the lowest empty state are means over any states that are degenerate with them. Those within 0.3 eV can differ, since a flatter band nearby can outweigh that state.", "The rest of the states lies in shells that aren't named, such as most elements' outer s, or in no orbital, as between the atoms. Most metals' empty p shells aren't projected on, so their neighbours' counts and shares take in part of that weight.", "The empty d shell of Cs isn't projected on, so the other atoms' shares take in part of that weight.", "These states are calculated without spin–orbit coupling, which would split Cs 5p and W 5d.", "The remaining notes are on the crystal's structure and ground state.", "The magnetic orders were compared without spin–orbit coupling, which is strong on W, and can change which is lowest.", "r²SCAN can choose the wrong magnetic order, or give one to a crystal that really has none."], "caution": "The crystal's structure or ground state is in some doubt; see the notes after the results.", "values": {"filled_shells": {"Cs 5p": {"electrons_per_atom": 6.0, "centre_eV": -9.13, "lower_mark_eV": -9.8, "upper_mark_eV": -8.7}, "W 5d": {"electrons_per_atom": 4.9, "centre_eV": -1.79, "lower_mark_eV": -3.6, "upper_mark_eV": 0.0}, "H 1s": {"electrons_per_atom": 1.4, "centre_eV": -2.73, "lower_mark_eV": -5.4, "upper_mark_eV": -2.0}}, "shares_within_0.3_eV_of_the_valence_band_top_percent": {"W 5d": 96, "the rest": 4}, "shares_within_0.3_eV_of_the_conduction_band_bottom_percent": {"W 5d": 73, "H 1s": 1, "the rest": 26}, "shares_of_the_highest_filled_state_percent": {"W 5d": 97, "the rest": 3}, "shares_of_the_lowest_empty_state_percent": {"W 5d": 63, "the rest": 37}}, "structure": {"cell": {"a": 9.344, "b": 9.833, "c": 9.101}, "sites": [["Cs", "4a", 0, 0, 0], ["Cs", "8b", 0.25, 0.25, 0.2349], ["W", "4a", 0, 0, 0.4792], ["H", "4a", 0, 0, 0.6784], ["H", "8c", 0, 0.1894, 0.4789], ["H", "8d", 0.1092, 0, 0.3191], ["H", "8d", 0.1849, 0, 0.5358]], "relaxed_in": "r²SCAN", "starting_structure": "a calculated one from the Alexandria database"}, "ground_state": {"method": "r²SCAN", "program": "our DFT code", "energy_above_hull_meV_per_atom": 57, "magnetic_order": "antiferromagnetic"}, "notes_on_the_results": {"notes": ["The highest energy at which Cs 5p holds most of the states is −8.68 eV, and the next band begins 2.65 eV above that.", "The remaining notes are on the crystal's structure and ground state.", "Without a U, the gap in r²SCAN of a compound with moments on an open d shell can be several times too narrow."]}, "run_times": {"this_property": ["Our DFT code, r²SCAN single point with density of states (22 atoms, 48 k-points, 486-point k-mesh for the density of states, spin-polarised): 81 s on 16 vCPUs (Intel Xeon)."]}}